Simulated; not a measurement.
{"formula": "Ag3SeF8", "space_group": "C222", "property": "orbital make-up of the electronic states", "method": {"name": "r²SCAN, with Löwdin's projections of the states", "program": "our DFT code", "known_error": "In our tests on 61 crystals, our DFT code and VASP agreed within 0.05 eV on a centre and 1 point on a share nine times in ten, but another choice of orbitals often changes a share by 10 to 60% of itself, and typically moves a centre by 0.1 eV, or by 0.3 for an early metal's d and 0.7 for a metal's p."}, "notes": ["Our DFT code projects the states on free atoms' orbitals, made orthogonal by Löwdin's method, and our own script averages over energy, so counts and shares are approximate.", "A shell's centre is the mean energy of the middle 80% of its filled states, over all its element's atoms, and its marks are the means around their 10% and 90% points. Its count includes its share of the bonds, so a formally empty shell has one too.", "What a shell has below the lowest energy that is counted, as in the 2s bands of N, O and F, is left out, so its count can be short.", "Energies are from the Fermi level, and states are counted down to −12 eV. A shell may have gaps between its marks, so its centre is a mean and needn't be a level. Weight in a distant band can pull a mark far out, and the centre too.", "Densities of states are of both spins, and are converged to about 5%, except beside narrow peaks and in dips. Those at the Fermi level are averaged over about 0.1 eV, so beside a steep edge they take in its tail.", "The rest of the states lies in shells that aren't named, such as most elements' outer s, or in no orbital, as between the atoms. Most metals' empty p shells aren't projected on, so their neighbours' counts and shares take in part of that weight.", "These states are calculated without spin–orbit coupling, which would split Se 4p.", "The remaining notes are on the crystal's structure and ground state.", "Without a U, r²SCAN can turn an insulating oxide or halide with moments into a metal.", "r²SCAN can give a metal moments that are too large, or that the real one lacks, and can choose the wrong order."], "caution": "The crystal's structure or ground state is in some doubt; see the notes after the results.", "values": {"filled_shells": {"Ag 4d": {"electrons_per_atom": 9.7, "centre_eV": -1.87, "lower_mark_eV": -4.1, "upper_mark_eV": -0.9}, "Se 4p": {"electrons_per_atom": 1.7, "centre_eV": -7.37, "lower_mark_eV": -7.5, "upper_mark_eV": -6.6}, "F 2p": {"electrons_per_atom": 5.5, "centre_eV": -4.36, "lower_mark_eV": -6.3, "upper_mark_eV": -2.1}}, "states_at_the_fermi_level_per_eV_per_atom": 0.5, "mean_states_per_eV_per_atom_in_ranges_from_the_fermi_level": {"−1.5 to 0 eV": 0.73, "−0.3 to 0 eV": 0.26, "0 to 0.3 eV": 0.28, "0 to 1.5 eV": 0.055}, "shares_at_the_fermi_level_percent": {"Ag 4d": 65, "F 2p": 31, "the rest": 4}, "states_at_the_fermi_level_per_eV_per_atom_of_its_element": {"Ag 4d": 1.3, "Se 4p": 0.006, "F 2p": 0.23}}, "structure": {"cell": {"a": 5.577, "b": 10.938, "c": 6.91}, "sites": [["Ag", "2a", 0, 0, 0], ["Ag", "4k", 0.25, 0.25, 0.7607], ["Se", "2d", 0, 0, 0.5], ["F", "4g", 0, 0.1954, 0], ["F", "4h", 0, 0.1817, 0.5], ["F", "8l", 0.2373, 0.0118, 0.7028]], "relaxed_in": "r²SCAN", "starting_structure": "a calculated one from the Alexandria database"}, "ground_state": {"method": "r²SCAN", "program": "our DFT code", "energy_above_hull_meV_per_atom": 112, "magnetic_order": "antiferromagnetic", "kind_of_order_is_decided_in_this_method": false}, "notes_on_the_results": {"notes": ["Within 1.5 eV of the Fermi level the density of states, per eV and atom and averaged over about 0.1 eV, is highest (1.78) at −1.35 eV. It stays above half of that from −2.23 to −1.07 eV, which reaches beyond those 1.5 eV. Within 1.5 eV of the Fermi level it is lowest (0.000) at the upper end of that range.", "The remaining notes are on the crystal's structure and ground state.", "The magnetic order is undecided, since the lowest states are too close to rank with confidence.", "The ground state's Fermi level lies about 0.2 eV below a gap of about 2.8 eV, with 2 holes between them for every 24 atoms."]}, "run_times": {"this_property": ["Our DFT code, r²SCAN single point with density of states (24 atoms, 147 k-points, 845-point k-mesh for the density of states, spin-polarised): 2.2 min on 16 vCPUs (AMD EPYC)."]}}